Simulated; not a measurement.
{"formula": "Ca2InGaO5", "space_group": "Cmc2_1", "property": "band gap", "method": {"name": "HSE06, without phonons or spin–orbit coupling, but for the values that name the coupling", "program": "dft"}, "notes": ["HSE06's band edges were sought on its k-mesh, at points where the ground state's bands lie at or near their edges, and where its own levels pointed to a narrower gap. So a place that symmetry doesn't fix is usually taken from those bands, and is only rough.", "Coordinates of k are in the reciprocal axes of the conventional cell."], "structure": {"cell": {"a": 3.217, "b": 13.445, "c": 10.706}, "sites": [["Ca", "4a", 0, 0.1251, 0], ["Ca", "4a", 0, 0.1277, 0.4817], ["In", "4a", 0, 0.2356, 0.7271], ["Ga", "4a", 0, 0.4961, 0.2514], ["O", "4a", 0, 0.067, 0.7052], ["O", "4a", 0, 0.2738, 0.3634], ["O", "4a", 0, 0.284, 0.0894], ["O", "4a", 0, 0.3869, 0.664], ["O", "4a", 0, 0.4917, 0.9232]], "relaxed_in": "r²SCAN", "starting_structure": "a calculated one from the Alexandria database"}, "values": {"band_gap_eV": 4.08, "gap_type": "indirect", "valence_top_at": "near k = (0.25, 0.34, 0)", "conduction_bottom_at": "Γ", "least_direct_gap_eV": 4.16, "least_direct_gap_at": "Γ", "band_gap_with_spin_orbit_eV": 4.07}, "ground_state": {"method": "r²SCAN", "program": "dft", "energy_above_hull_meV_per_atom": 13, "band_gap_eV": 3.14, "magnetic_order": "none"}, "notes_on_the_results": {"notes": ["The gap with spin–orbit coupling is HSE06's, less the 0.01 eV that the coupling takes from the gap in r²SCAN on this structure."], "on_the_method": {"known_error": "In our tests on crystals other than halides to which it gave 4 to 6 eV, HSE06 missed 14 measured band gaps by 0.4 eV on average, nearly always too narrow, and 28 edges of absorption by as much, either way."}}, "run_times": {"this_property": ["HSE06 single point with band energies (18 atoms, 24 k-points, bands at 4 k-points): 37 s on 16 vCPUs (AMD EPYC).", "r²SCAN+SOC single point with band energies (18 atoms, 81 k-points, with a search for the band edges over many further k-points): 70 s on 16 vCPUs (AMD EPYC).", "Together these used 29 vCPU-minutes.", "Of these, the runs added for a study of the band edges with spin–orbit coupling (methods run: r²SCAN+SOC) used 19 vCPU-minutes.", "A calculation may also rest on runs that weren't added for it."]}}